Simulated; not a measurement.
{"formula": "GeSb4S7", "space_group": "P2_1/m", "property": "point defect", "of": {"defect": "interstitial H"}, "method": {"name": "r²SCAN+rVV10 supercell at one k-point, searched from several starting structures in PBEsol, corrected for its size, and set against HSE06's band edges", "program": "VASP 6.6.1, with our DFT code for the band edges and the permittivity, and pydefect 0.10.1 for the correction", "known_error": "Hydrogen's levels were 0.07 eV from measured ones on average in eight semiconductors; formation energies were 0.5 eV off for Schottky and Frenkel pairs, nearly all in halides, and a like calculation of neutral oxygen vacancies was 0.8 eV off."}, "notes": ["Charges from +1 to −1 were calculated, in a supercell of 72 atoms whose images lie 11.3 Å apart. There, at one mean-value k-point, away from Γ, VASP relaxed eleven defect structures with PBEsol, and then, with r²SCAN+rVV10, the best at each charge that the defect held. A relaxation stops, often at its first step in the second functional, once it is predicted to gain under 4 meV more in the first or 8 meV in the second, and that gain is counted. One that runs out of steps may have up to 50 meV left. The size correction (after Kumagai and Oba) uses a static permittivity of 11 to 90 by axis.", "H₂ is taken as no richer than at 1000 K and 1 bar, and all else is at 0 K. Steam and hydrogen's other gaseous compounds are counted only as solids at 0 K, so in a crystal that hydrogen reduces easily the true formation energy is higher.", "Only its likeliest places were calculated, so a lower one may have been missed. Only the nearest neighbours are listed, so longer bonds may be left out.", "The remaining notes are on the crystal's structure and ground state.", "The gap in r²SCAN+rVV10 is typically 20 to 30% too narrow, by our tests."], "caution": "The crystal's structure or ground state is in some doubt; see the notes after the results.", "structure": {"cell": {"a": 11.343, "b": 3.814, "c": 13.97, "beta": 104.97}, "sites": [["Ge", "2e", 0.1377, 0.25, 0.2924], ["Sb", "2e", 0.4245, 0.25, 0.8759], ["Sb", "2e", 0.555, 0.25, 0.613], ["Sb", "2e", 0.8378, 0.25, 0.0272], ["Sb", "2e", 0.8479, 0.25, 0.4515], ["S", "2e", 0.0099, 0.25, 0.6088], ["S", "2e", 0.026, 0.25, 0.8923], ["S", "2e", 0.261, 0.25, 0.4617], ["S", "2e", 0.3926, 0.25, 0.0434], ["S", "2e", 0.5409, 0.25, 0.3172], ["S", "2e", 0.7386, 0.25, 0.7524], ["S", "2e", 0.7467, 0.25, 0.1744]], "relaxed_in": "r²SCAN+rVV10", "starting_structure": "a guess, made by putting other elements into another crystal's structure, and relaxing or resizing it with learned potentials"}, "values": {"host_band_gap_eV": 1.63, "stable_charges": [1, -1], "transition_levels": [{"charges": "+1/-1", "above_valence_band_eV": 1.06, "below_conduction_band_eV": 0.57}], "formation_energy_with_fermi_level_at_valence_band_top_eV": {"+1": 0.21, "-1": 2.33}, "formation_energy_with_fermi_level_in_mid_gap_eV": 1.03, "growth_for_these_energies": {"favours_the_defect": "most", "chemical_potentials_from_elements_at_0_K_eV": {"H": -0.71}, "in_equilibrium_with": ["H₂ gas at 1000 K and 1 bar"]}}, "ground_state": {"method": "r²SCAN+rVV10", "program": "our DFT code", "energy_above_hull_meV_per_atom": 25, "magnetic_order": "none"}, "notes_on_the_results": {"notes": ["Aligned by the mean electrostatic potential, HSE06's valence-band top lies 0.25 eV below r²SCAN+rVV10's, and its conduction-band bottom 0.16 eV above r²SCAN+rVV10's, whose gap is 1.22 eV with the supercell's settings. These values leave out spin–orbit coupling, which narrows the ground state's gap by 0.03 eV. Unless it is said below, a deep level stays put while those edges move, so its depth changes by that edge's shift.", "The level (+1/−1) takes more than one electron at once (negative U), and there the charge 0 lies 0.57 eV higher by a hydrogen-like estimate.", "At a charge of +1, it has 1 S at 1.35 Å. At a charge of −1, it has 1 Sb at 1.74 Å, and one Sb atom has moved 0.9 Å towards it.", "The remaining notes are on the crystal's structure and ground state.", "Learned potentials relaxed some other structures of this formula and put them higher, and DFT didn't calculate them, so one may still be lower."]}, "run_times": {"this_property": ["Our DFT code, r²SCAN single point (24 atoms, 18 k-points): 16 s on 4 vCPUs (AMD EPYC).", "Our DFT code, r²SCAN single point (24 atoms, 72 k-points): 10 s on 16 vCPUs (AMD EPYC).", "Our DFT code, r²SCAN single point with band energies, 3 runs (24 atoms): from 12 s (42 k-points, bands at 4 k-points) to 15 s (18 k-points, bands at 26 k-points) on 16 vCPUs (AMD EPYC), summing to 42 s.", "Our DFT code, HSE06 single point with band energies (24 atoms, 30 k-points, bands at 4 k-points): 5.1 min on 32 vCPUs (AMD EPYC).", "Our DFT code, r²SCAN DFPT Γ-point phonons, permittivity and Born charges with their ground state (24 atoms, 42 k-points, further k-points of its own for the field's response): 3.6 min on 16 vCPUs (AMD EPYC).", "Our DFT code, r²SCAN DFPT Γ-point phonons with their ground state (24 atoms, 160 k-points): 11 min on 16 vCPUs (AMD EPYC).", "pydefect, finite-size charge corrections, 11 runs: 2 to 5 s each on 4 vCPUs (Intel Xeon), summing to 28 s.", "Its runs, timed or not, include those on the perfect crystal, and any on an element, but not those behind its hull of competing phases."]}}